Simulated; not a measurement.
{"material": "amorphous SiO₂/largely crystalline HfO₂ with an oxide layer of 50% Ca and 50% Mg, at 10.9×10¹⁴ cations/cm²", "family": "thinner and thicker dipole layers between amorphous silica and largely crystalline hafnia", "design": {"dopant": "Ca", "codopant": "Mg", "share": 50, "cations": 12}, "added_cations_1e14_per_cm2": {"Ca": 5.44, "Mg": 5.44}, "method": "Learned potentials made this structure. NEP89 quenched the two films, and PET-MAD relaxed them, and then, with every mass set to 25 u, melted the middle of the stack at 5000 K, held it at 3200 K for 4.5 ps, cooled it to 1400 K in 9 ps and then to 100 K, and relaxed it. r²SCAN at 500 eV (PAW, Γ point, dipole correction) then relaxed it for up to 12 steps, towards 0.12 eV/Å. Atoms tagged 0 stayed where the potentials put them, and those tagged 2 moved as one body. The undoped stacks' and crystalline oxides' values were calculated beforehand in the DFT code, with the same PAW files. A threshold shift is the vacuum step of a blank, which is the same stack with a layer of HfO₂, less this stack's. The blank's layer has as many cations as this one. What HSE06 adds to the blank is taken from a blank with eight. No cell was tested for whether bonds still join the silica to the hafnia.", "check_against_measurements": "At this dose the method failed its check. With La, Al and Y, mean shifts from the blank were 0.37 V off, where predicting no shift gives 0.29, though the three came out in the measured order. From the stack with no layer, which wasn't the check's zero, they were 0.20 V off. The measured values were interpolated or scaled from other doses, and the other elements and quantities are unchecked at this one. No measured shift was compared for Ca. Measured with Mg alone, in other stacks: −0.2 V (Ritzenthaler et al., ICICDT 2015) and −0.5 V (Sato et al., VLSI Symposium 2008), both at unknown doses.", "limits": "There is no silicon channel, gate metal or fixed charge, and the layer was put at the interface by hand. The potentials have no explicit long-range electrostatics. PET-MAD's energies favour large dipoles more than r²SCAN's do, so it probably exaggerates differences between layers. The slab's free faces can set its gap. The melt's height is fixed by an assumed volume for each oxide, which the added thickness mostly repeats.", "note": "This is one small glass. Its step scatters from glass to glass by 0.6 to 1.2 V, depending on the layer, so only the mean of many is a prediction. A state's shares are as the DFT code divides it among the atoms, and another division would give other shares.", "zero_of_the_shifts": "The blank only adds HfO₂ to HfO₂, which should shift nothing, yet its vacuum step lies 0.41 ± 0.05 V from that of the stack with no layer, for an unknown cause. So the zero of these shifts is unsure by about that much, and those from the blank were mostly more negative than the measured ones.", "threshold_shift_of_all_cells_V": {"mean": -1.0, "standard_error": 0.08, "cells": 127, "mean_from_the_stack_with_no_layer": -0.579}, "r2SCAN": {"vacuum_step_hafnia_less_silica_eV": -1.124, "slab_gap_eV": 3.994, "highest_filled_state_shares": {"O": 0.94, "Si": 0.05, "Hf": 0.0, "Mg": 0.01, "Ca": 0.0}, "lowest_empty_state_shares": {"O": 0.39, "Si": 0.0, "Hf": 0.6, "Mg": 0.0, "Ca": 0.0}, "threshold_shift_V": -0.285, "largest_force_left_eV_per_angstrom": 0.086, "dopants": {"Ca": {"effective_coordination_number": 5.37, "oxygen_bond_angstrom": 2.367, "share_of_its_oxygens_on_Si": 0.55, "share_of_its_oxygens_on_Hf": 0.52}, "Mg": {"effective_coordination_number": 4.27, "oxygen_bond_angstrom": 2.043, "share_of_its_oxygens_on_Si": 0.48, "share_of_its_oxygens_on_Hf": 0.6}}, "Si_O_Si_bridges": 40, "oxygens_on_one_Si": 16, "O_O_bonds": 0}, "structure_from_the_learned_potentials": {"cell_angstrom": [10.5, 10.5, 29.0], "elements": "O O Si O O O O O O O Si O O O Si Si O O Si Si O O Si Si O O Si O Si Si O Si Si Si Si Si O Si Si O Si O Si O O O O O Si O O O O O O Si O O O O O O O Si O O Si O O O O O Hf O O Hf O O O O O Hf Hf Hf O Hf O O O O Hf O O O Hf O O Hf Hf O O O O O O O Hf O O O Hf Hf Hf O O O O O O O O Hf O O O Hf Hf Hf O Hf O Hf O O Hf O O O O Hf Hf Hf O O Mg Ca O Ca O Ca O O O Ca Mg Mg O Mg O Mg O Mg Ca Ca O O O O", "tags": "010111010010110100001001011111000111000000000101000011110111110111111000211212212211112222212211112211211212211121122121221121121222211211221221111111111111111111111111", "positions_angstrom": [[8.918, 8.432, 8.253], [10.157, 6.572, 10.21], [9.775, 1.052, 7.02], [7.487, 10.409, 10.824], [0.554, 7.496, 12.545], [5.074, 0.802, 10.865], [4.837, 8.443, 7.851], [0.547, 2.605, 13.68], [6.283, 1.078, 8.467], [0.777, 1.049, 6.432], [7.13, 8.897, 11.459], [5.702, 6.305, 5.423], [10.203, 9.118, 10.545], [4.738, 6.46, 9.783], [7.134, 6.383, 6.295], [0.859, 6.442, 11.348], [3.78, 4.45, 5.168], [2.109, 9.531, 5.307], [1.842, 8.138, 6.149], [5.511, 2.351, 7.822], [7.603, 8.57, 12.951], [2.535, 3.349, 7.122], [4.111, 5.93, 5.819], [8.422, 3.532, 10.344], [6.579, 3.515, 7.599], [0.481, 0.034, 13.861], [0.298, 1.554, 9.918], [4.142, 5.039, 11.817], [9.387, 9.154, 16.928], [9.373, 8.032, 9.792], [4.159, 5.885, 7.443], [8.142, 3.76, 7.321], [2.794, 3.078, 8.691], [1.269, 1.285, 14.518], [3.507, 5.611, 10.438], [1.03, 4.19, 13.485], [8.94, 2.442, 6.72], [2.239, 0.499, 6.006], [9.228, 8.556, 6.663], [8.087, 7.658, 5.893], [5.133, 6.892, 8.286], [8.111, 5.044, 6.296], [3.501, 2.99, 5.857], [4.367, 2.756, 8.89], [4.866, 2.257, 6.347], [1.102, 1.742, 16.088], [2.849, 6.98, 5.5], [8.117, 4.498, 11.587], [3.508, 9.333, 8.181], [3.264, 0.193, 7.287], [6.653, 6.576, 7.837], [2.259, 8.384, 7.718], [7.89, 7.778, 10.532], [0.725, 0.783, 11.222], [2.885, 1.165, 14.353], [4.314, 9.866, 11.046], [0.204, 7.961, 6.205], [2.753, 4.478, 9.566], [7.166, 2.464, 10.467], [2.644, 3.945, 13.696], [5.51, 8.784, 11.27], [5.192, 3.933, 13.983], [8.663, 4.085, 8.832], [6.509, 1.039, 10.12], [3.411, 9.638, 9.736], [0.776, 4.92, 12.016], [3.968, 4.874, 13.424], [1.657, 2.14, 9.257], [9.766, 2.651, 10.643], [9.102, 10.183, 6.411], [2.8, 1.732, 5.075], [9.939, 0.973, 8.64], [10.304, 8.074, 23.499], [4.887, 0.129, 20.216], [1.592, 4.9, 20.18], [6.804, 2.826, 23.501], [3.464, 5.288, 18.4], [1.557, 4.119, 23.873], [3.304, 1.35, 22.111], [6.535, 0.312, 18.254], [10.302, 9.325, 21.915], [3.304, 2.824, 23.499], [3.243, 9.145, 19.66], [1.722, 6.364, 18.41], [5.363, 2.3, 16.572], [10.176, 4.039, 19.792], [8.554, 1.68, 23.925], [3.304, 6.601, 22.113], [6.805, 6.6, 22.113], [8.552, 9.369, 23.873], [8.554, 5.488, 22.4], [0.08, 10.193, 17.531], [10.305, 6.603, 22.109], [1.553, 1.678, 23.923], [4.824, 1.33, 18.326], [8.307, 10.333, 16.435], [5.262, 8.469, 14.91], [1.508, 1.03, 18.093], [3.304, 8.075, 23.5], [5.054, 1.678, 23.925], [1.554, 7.916, 19.654], [0.215, 2.531, 18.559], [10.303, 1.352, 22.112], [5.316, 2.836, 19.586], [7.455, 5.735, 14.26], [5.055, 6.928, 23.925], [3.77, 7.324, 15.916], [6.803, 9.324, 21.916], [10.303, 4.076, 21.919], [5.149, 5.282, 20.305], [6.65, 9.443, 19.786], [7.156, 1.335, 15.657], [6.805, 8.073, 23.5], [4.933, 8.107, 20.116], [1.882, 6.57, 16.477], [5.05, 4.119, 23.874], [8.55, 4.12, 23.875], [6.969, 7.789, 18.742], [6.804, 1.351, 22.113], [2.962, 2.438, 18.649], [8.556, 6.928, 23.925], [5.054, 0.238, 22.4], [8.514, 10.238, 20.221], [8.494, 2.847, 19.896], [3.304, 4.075, 21.915], [3.509, 3.949, 19.818], [6.935, 4.02, 19.861], [1.553, 0.239, 22.398], [10.33, 5.352, 18.217], [5.054, 5.489, 22.401], [5.053, 9.369, 23.873], [8.552, 0.24, 22.4], [6.804, 4.074, 21.917], [3.608, 7.806, 18.017], [4.044, 9.872, 14.181], [1.552, 9.369, 23.871], [3.318, 10.47, 17.995], [8.612, 5.402, 20.303], [3.304, 9.323, 21.916], [10.304, 2.824, 23.501], [5.282, 6.655, 18.675], [1.553, 5.489, 22.401], [1.553, 6.928, 23.925], [6.962, 5.192, 18.277], [4.364, 2.328, 14.802], [0.717, 7.459, 14.817], [3.714, 6.225, 14.217], [9.387, 1.248, 12.617], [3.294, 9.724, 12.283], [6.519, 4.581, 16.133], [2.667, 8.886, 15.17], [5.499, 0.713, 14.537], [9.26, 8.103, 15.698], [8.714, 1.21, 18.429], [0.99, 9.527, 11.99], [7.103, 7.691, 14.733], [9.447, 8.234, 18.296], [7.114, 4.001, 13.258], [7.801, 2.245, 14.009], [10.4, 9.19, 19.852], [0.261, 5.059, 14.577], [8.532, 6.541, 18.612], [8.719, 6.466, 12.523], [10.205, 3.645, 16.353], [8.111, 2.754, 16.72], [1.538, 0.081, 20.032], [2.341, 6.702, 10.764], [5.414, 6.436, 16.644]]}, "structure_after_r2SCAN": {"cell_angstrom": [10.5, 10.5, 29.0], "elements": "O O Si O O O O O O O Si O O O Si Si O O Si Si O O Si Si O O Si O Si Si O Si Si Si Si Si O Si Si O Si O Si O O O O O Si O O O O O O Si O O O O O O O Si O O Si O O O O O Hf O O Hf O O O O O Hf Hf Hf O Hf O O O O Hf O O O Hf O O Hf Hf O O O O O O O Hf O O O Hf Hf Hf O O O O O O O O Hf O O O Hf Hf Hf O Hf O Hf O O Hf O O O O Hf Hf Hf O O Mg Ca O Ca O Ca O O O Ca Mg Mg O Mg O Mg O Mg Ca Ca O O O O", "tags": "010111010010110100001001011111000111000000000101000011110111110111111000211212212211112222212211112211211212211121122121221121121222211211221221111111111111111111111111", "positions_angstrom": [[8.918, 8.432, 8.253], [10.104, 6.668, 10.149], [9.775, 1.052, 7.02], [7.436, 10.456, 10.831], [0.565, 7.586, 12.457], [5.028, 0.859, 10.852], [4.837, 8.443, 7.851], [0.36, 2.746, 13.487], [6.283, 1.078, 8.467], [0.777, 1.049, 6.432], [7.066, 8.935, 11.441], [5.702, 6.305, 5.423], [10.008, 9.214, 10.617], [4.73, 6.468, 9.778], [7.134, 6.383, 6.295], [0.823, 6.537, 11.249], [3.78, 4.45, 5.168], [2.109, 9.531, 5.307], [1.842, 8.138, 6.149], [5.511, 2.351, 7.822], [7.544, 8.641, 12.933], [2.535, 3.349, 7.122], [4.111, 5.93, 5.819], [8.392, 3.57, 10.345], [6.579, 3.515, 7.599], [0.252, 0.159, 13.83], [0.277, 1.591, 9.914], [3.973, 5.056, 11.746], [9.128, 9.414, 16.798], [9.28, 8.091, 9.807], [4.159, 5.885, 7.443], [8.142, 3.76, 7.321], [2.794, 3.078, 8.691], [1.02, 1.467, 14.396], [3.43, 5.664, 10.355], [0.853, 4.322, 13.35], [8.94, 2.442, 6.72], [2.239, 0.499, 6.006], [9.228, 8.556, 6.663], [8.087, 7.658, 5.893], [5.133, 6.892, 8.286], [8.111, 5.044, 6.296], [3.501, 2.99, 5.857], [4.367, 2.756, 8.89], [4.866, 2.257, 6.347], [0.828, 2.014, 15.93], [2.849, 6.98, 5.5], [8.077, 4.571, 11.553], [3.508, 9.333, 8.181], [3.264, 0.193, 7.287], [6.653, 6.576, 7.837], [2.259, 8.384, 7.718], [7.786, 7.807, 10.502], [0.71, 0.832, 11.217], [2.632, 1.35, 14.238], [4.268, 9.924, 11.024], [0.204, 7.961, 6.205], [2.721, 4.515, 9.483], [7.122, 2.511, 10.468], [2.454, 4.133, 13.735], [5.447, 8.837, 11.254], [5.016, 4.116, 13.916], [8.663, 4.085, 8.832], [6.471, 1.084, 10.12], [3.381, 9.666, 9.718], [0.756, 5.002, 11.854], [3.788, 5.031, 13.345], [1.643, 2.164, 9.255], [9.713, 2.66, 10.633], [9.102, 10.183, 6.411], [2.8, 1.732, 5.075], [9.939, 0.973, 8.64], [10.019, 8.426, 23.273], [4.617, 0.464, 19.998], [1.315, 5.25, 19.947], [6.518, 3.179, 23.275], [3.197, 5.573, 18.154], [1.271, 4.472, 23.647], [3.018, 1.703, 21.886], [6.264, 0.644, 18.02], [10.017, 9.678, 21.689], [3.018, 3.177, 23.273], [2.967, 9.456, 19.443], [1.457, 6.663, 18.203], [5.077, 2.597, 16.42], [9.891, 4.376, 19.576], [8.269, 2.033, 23.699], [3.018, 6.954, 21.887], [6.52, 6.953, 21.887], [8.267, 9.722, 23.647], [8.269, 5.841, 22.174], [-0.18, 10.468, 17.379], [10.019, 6.956, 21.883], [1.267, 2.031, 23.697], [4.536, 1.65, 18.151], [8.062, 10.572, 16.272], [5.05, 8.71, 14.791], [1.235, 1.342, 17.913], [3.019, 8.427, 23.274], [4.768, 2.031, 23.699], [1.297, 8.231, 19.443], [-0.057, 2.844, 18.376], [10.018, 1.705, 21.887], [5.034, 3.175, 19.385], [7.273, 5.852, 14.187], [4.769, 7.281, 23.699], [3.52, 7.525, 15.724], [6.518, 9.677, 21.691], [10.018, 4.428, 21.693], [4.863, 5.627, 20.084], [6.379, 9.778, 19.553], [6.896, 1.556, 15.525], [6.52, 8.426, 23.274], [4.67, 8.444, 19.891], [1.622, 6.762, 16.256], [4.764, 4.472, 23.648], [8.265, 4.473, 23.649], [6.696, 8.137, 18.482], [6.519, 1.704, 21.887], [2.679, 2.744, 18.475], [8.271, 7.281, 23.699], [4.768, 0.591, 22.174], [8.227, 10.579, 20.004], [8.214, 3.18, 19.678], [3.018, 4.427, 21.689], [3.235, 4.278, 19.6], [6.657, 4.342, 19.656], [1.267, 0.592, 22.172], [10.047, 5.656, 17.986], [4.768, 5.842, 22.175], [4.768, 9.721, 23.647], [8.267, 0.592, 22.174], [6.518, 4.426, 21.691], [3.322, 8.08, 17.806], [3.83, 10.104, 14.109], [1.266, 9.722, 23.645], [3.041, 10.776, 17.785], [8.331, 5.737, 20.082], [3.019, 9.676, 21.69], [10.019, 3.177, 23.275], [5.029, 6.982, 18.467], [1.268, 5.842, 22.175], [1.267, 7.281, 23.699], [6.692, 5.516, 18.084], [4.065, 2.565, 14.693], [0.476, 7.792, 14.701], [3.555, 6.441, 14.021], [9.177, 1.195, 12.5], [3.196, 9.824, 12.216], [6.224, 4.782, 15.996], [2.422, 9.094, 15.029], [5.248, 0.978, 14.422], [9.002, 8.303, 15.616], [8.462, 1.527, 18.244], [0.939, 9.587, 11.93], [6.864, 7.819, 14.664], [9.197, 8.522, 18.179], [6.959, 4.102, 13.167], [7.626, 2.324, 13.851], [10.149, 9.508, 19.66], [-0.045, 5.237, 14.309], [8.252, 6.845, 18.371], [8.692, 6.491, 12.587], [9.904, 3.952, 16.166], [7.828, 3.03, 16.531], [1.269, 0.399, 19.844], [2.283, 6.79, 10.606], [5.19, 6.704, 16.442]]}, "run_times": ["melt and quench of 2 cells with the learned potential PET-MAD, 64 runs (168 atoms): 3,122 to 6,261 s each on 4 vCPUs (AMD EPYC, Intel Xeon).", "r²SCAN relaxation, 127 runs (168 atoms): 114 to 1,164 s each on 16 vCPUs (AMD EPYC, Intel Xeon).", "HSE06 single point, 4 runs (168 atoms): 612 to 856 s each on 16 vCPUs (AMD EPYC, Intel Xeon)."]}